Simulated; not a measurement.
{"material": "amorphous AlLuO₃ on SiGe", "family": "amorphous insulators on silicon, germanium and other cubic channels", "design": {"channel": "SiGe", "host": "Lu", "guest": "Al", "share": 0.5, "nitrogen": 0}, "what": "one cell of amorphous AlLuO₃", "formula": "Al22Lu22O66", "method": "Quenched from the melt with the learned potential PET-MAD, which also gave the vibrations, and relaxed with its cell in r²SCAN (our DFT code). The gap with vibrations is from one snapshot, so its difference from the gap at rest is noisy. A gap is at Γ. It passes over one filled level for every 20 anions, and up to as many empty ones that are spread over fewer than ten atoms. The optical permittivity is from r²SCAN in VASP.", "check_against_measurements": {"summary": "This method failed its check, against internal photoemission from one group on 12 channels and photoemission from seven groups on silicon. Between channels, a change in the insulator's conduction edge over the channel's valence edge was 0.68 eV off (root mean square), where 0.5 was allowed and predicting no change gives 0.70. A change of insulator was 0.69 eV off for electrons, against 0.64, and 0.87 for holes, against 0.92. Without silica, both were about twice as far off as predicting no change. Against internal photoemission, the conduction edges of insulators other than silica lay 0.5 eV too low on silicon, on average, and 0.5 eV too high on germanium. Barriers for holes were 0.7 eV too high on average, and Al₂O₃'s and HfO₂'s on silicon 0.9 to 2.3 eV too high. Nine of the alloy channels weren't compared, SiGe among them. The channel's gap, which the barrier for electrons subtracts, is unchecked, as are the density, the permittivity and the bonds.", "properties": {}}, "caveats": ["By our own rule, a cell is partly crystallised if its cations' strongest Bragg peak is over half a perfect crystal's. Glassy ones have 0.15 to 0.4 of it, and some lie between.", "The hybrid's gaps of these glasses can miss those of real films by about 2 eV either way. Silica's is 9.9 eV against a measured 8.9 (Afanas'ev and Stesmans, 2000)."], "quench_ps": 14.4, "partly_crystallised": false, "density_g_cm3": 6.832, "optical_permittivity_zz": 3.331, "gap_ev": {"r2scan": 4.308, "hse06": 5.403, "dielectric_dependent_pbe0": 6.629, "dielectric_dependent_pbe0_with_vibrations": 6.614}, "cations": {"Al": {"anions_around": 4.5, "median_bond_angstrom": 1.796}, "Lu": {"anions_around": 6.773, "median_bond_angstrom": 2.259}}, "largest_force_left_ev_angstrom": 0.037, "structure_from_learned_potential": {"lattice_angstrom": [[11.06, 0.0, 0.0], [0.0, 11.06, 0.0], [0.0, 0.0, 11.06]], "sites_fractional": [["Al", 0.6074, 0.3378, 0.671], ["O", 0.6016, 0.813, 0.4525], ["O", 0.4631, 0.0962, 0.7515], ["Lu", 0.3673, 0.9975, 0.505], ["O", 0.4755, 0.2874, 0.6037], ["Lu", 0.8789, 0.9837, 0.3826], ["O", 0.2215, 0.1085, 0.783], ["O", 0.0877, 0.6466, 0.5273], ["Lu", 0.7341, 0.4162, 0.3883], ["O", 0.766, 0.7048, 0.8494], ["O", 0.2678, 0.4346, 0.5085], ["O", 0.6325, 0.7183, 0.1], ["O", 0.9448, 0.4226, 0.3193], ["Lu", 0.2286, 0.5723, 0.6539], ["O", 0.3402, 0.872, 0.3596], ["Al", 0.1568, 0.71, 0.1859], ["Lu", 0.9951, 0.7, 0.8976], ["Lu", 0.6305, 0.8253, 0.2636], ["Lu", 0.0275, 0.0705, 0.7979], ["O", 0.9706, 0.8773, 0.8056], ["Lu", 0.5133, 0.5696, 0.1453], ["O", 0.5302, 0.075, 0.4842], ["O", 0.6461, 0.8928, 0.7017], ["Lu", 0.7821, 0.5549, 0.719], ["O", 0.0261, 0.6345, 0.2589], ["Al", 0.1032, 0.1155, 0.4983], ["O", 0.8253, 0.3851, 0.842], ["Al", 0.8138, 0.2235, 0.811], ["O", 0.3886, 0.6792, 0.5439], ["Lu", 0.9089, 0.6596, 0.4116], ["O", 0.6488, 0.2365, 0.7989], ["O", 0.6127, 0.2372, 0.0737], ["Lu", 0.7763, 0.9075, 0.8489], ["Al", 0.5015, 0.9161, 0.9972], ["Lu", 0.1394, 0.5008, 0.3778], ["O", 0.9195, 0.0103, 0.1753], ["Al", 0.9981, 0.2188, 0.0457], ["Al", 0.303, 0.3907, 0.1127], ["O", 0.2482, 0.645, 0.3099], ["O", 0.3494, 0.8985, 0.6715], ["O", 0.8492, 0.5611, 0.0408], ["O", 0.7341, 0.2742, 0.5828], ["Al", 0.3425, 0.0047, 0.7899], ["O", 0.0593, 0.1947, 0.2031], ["O", 0.4857, 0.9163, 0.1542], ["Lu", 0.7555, 0.1024, 0.1119], ["Al", 0.7524, 0.6817, 0.0075], ["O", 0.9721, 0.5544, 0.7826], ["O", 0.8776, 0.8116, 0.5387], ["O", 0.8641, 0.4648, 0.5505], ["Al", 0.3632, 0.7142, 0.3911], ["Al", 0.9448, 0.2624, 0.2973], ["O", 0.3898, 0.5968, 0.7855], ["Al", 0.4877, 0.4863, 0.8502], ["O", 0.5918, 0.5094, 0.9707], ["O", 0.3727, 0.0221, 0.955], ["Al", 0.8983, 0.3088, 0.578], ["O", 0.249, 0.0314, 0.1758], ["O", 0.6837, 0.0124, 0.2683], ["O", 0.6572, 0.4404, 0.2003], ["O", 0.1012, 0.099, 0.9941], ["Lu", 0.4934, 0.1957, 0.9185], ["Al", 0.598, 0.6402, 0.459], ["O", 0.4981, 0.6661, 0.3177], ["O", 0.2561, 0.1545, 0.5192], ["O", 0.4237, 0.3867, 0.2238], ["Lu", 0.2964, 0.2712, 0.693], ["O", 0.5882, 0.2543, 0.3449], ["Lu", 0.2928, 0.6829, 0.9398], ["Al", 0.0159, 0.401, 0.8147], ["O", 0.9613, 0.2614, 0.7228], ["O", 0.6043, 0.4786, 0.7355], ["O", 0.7422, 0.0087, 0.507], ["O", 0.6423, 0.993, 0.9726], ["O", 0.1628, 0.7198, 0.7849], ["Al", 0.9265, 0.8495, 0.1618], ["O", 0.8604, 0.8074, 0.0267], ["Al", 0.3367, 0.9006, 0.2016], ["Al", 0.6591, 0.1132, 0.393], ["O", 0.8767, 0.1542, 0.9484], ["Al", 0.0879, 0.0299, 0.2113], ["O", 0.1774, 0.4228, 0.202], ["Al", 0.2547, 0.1079, 0.0343], ["O", 0.4183, 0.3447, 0.8336], ["O", 0.7338, 0.6092, 0.3729], ["O", 0.3565, 0.5196, 0.0301], ["O", 0.8124, 0.1838, 0.3453], ["Lu", 0.0061, 0.4833, 0.1286], ["O", 0.6665, 0.6784, 0.6086], ["O", 0.815, 0.0718, 0.7478], ["Lu", 0.7441, 0.3998, 0.0184], ["O", 0.0825, 0.8572, 0.1846], ["O", 0.8413, 0.8136, 0.2905], ["O", 0.0714, 0.022, 0.3728], ["O", 0.0415, 0.3563, 0.9699], ["Lu", 0.6342, 0.0844, 0.6563], ["O", 0.4526, 0.8064, 0.8943], ["O", 0.1133, 0.6396, 0.0385], ["Al", 0.5622, 0.3127, 0.2028], ["O", 0.1641, 0.4067, 0.7418], ["O", 0.87, 0.2903, 0.1347], ["Al", 0.7154, 0.8405, 0.5624], ["O", 0.0026, 0.2409, 0.473], ["O", 0.2932, 0.775, 0.1156], ["O", 0.569, 0.4788, 0.4712], ["Lu", 0.0525, 0.8182, 0.6356], ["O", 0.3267, 0.2473, 0.0439], ["Lu", 0.4295, 0.3592, 0.4371], ["Lu", 0.4883, 0.7513, 0.7015], ["O", 0.0631, 0.0095, 0.6117]]}, "structure_after_r2scan": {"lattice_angstrom": [[11.03, 0.365, -0.083], [0.365, 10.925, 0.118], [-0.083, 0.118, 11.105]], "sites_fractional": [["Al", 0.6017, 0.3956, 0.6052], ["O", 0.5892, 0.8425, 0.4496], ["O", 0.4625, 0.1065, 0.7544], ["Lu", 0.4055, 0.9547, 0.5002], ["O", 0.4904, 0.2922, 0.6026], ["Lu", 0.8831, 0.9849, 0.3882], ["O", 0.2228, 0.1051, 0.7735], ["O", 0.0876, 0.6458, 0.5304], ["Lu", 0.7351, 0.437, 0.3613], ["O", 0.7707, 0.7124, 0.8458], ["O", 0.2654, 0.4069, 0.5254], ["O", 0.6267, 0.7452, 0.0805], ["O", 0.9338, 0.4213, 0.31], ["Lu", 0.1988, 0.5534, 0.6741], ["O", 0.3252, 0.8589, 0.3589], ["Al", 0.163, 0.695, 0.1909], ["Lu", 0.992, 0.7047, 0.8939], ["Lu", 0.6445, 0.8241, 0.2659], ["Lu", 0.0309, 0.0753, 0.798], ["O", 0.9655, 0.8838, 0.8018], ["Lu", 0.4979, 0.5999, 0.1266], ["O", 0.5179, 0.0975, 0.4618], ["O", 0.6377, 0.9104, 0.6975], ["Lu", 0.7888, 0.5599, 0.7161], ["O", 0.0287, 0.6306, 0.2638], ["Al", 0.1168, 0.1099, 0.4941], ["O", 0.8318, 0.3983, 0.8395], ["Al", 0.8083, 0.236, 0.8075], ["O", 0.4297, 0.6897, 0.5323], ["Lu", 0.9103, 0.6602, 0.4175], ["O", 0.658, 0.2534, 0.8612], ["O", 0.6019, 0.2375, 0.0932], ["Lu", 0.7698, 0.9235, 0.8396], ["Al", 0.516, 0.8897, 0.0094], ["Lu", 0.1425, 0.4822, 0.3837], ["O", 0.9245, 0.0097, 0.1736], ["Al", 0.9954, 0.2134, 0.0446], ["Al", 0.297, 0.3781, 0.122], ["O", 0.2533, 0.622, 0.3182], ["O", 0.3677, 0.891, 0.6802], ["O", 0.8312, 0.5546, 0.0442], ["O", 0.7398, 0.2934, 0.6046], ["Al", 0.3526, 0.0044, 0.7896], ["O", 0.0589, 0.1901, 0.2004], ["O", 0.4843, 0.9134, 0.1633], ["Lu", 0.7546, 0.1015, 0.1003], ["Al", 0.7549, 0.6919, 0.0038], ["O", 0.983, 0.557, 0.7747], ["O", 0.8742, 0.8203, 0.5376], ["O", 0.8712, 0.4756, 0.5436], ["Al", 0.3648, 0.7002, 0.3867], ["Al", 0.9422, 0.2581, 0.2918], ["O", 0.3741, 0.5893, 0.7803], ["Al", 0.4873, 0.4762, 0.8371], ["O", 0.5752, 0.5215, 0.9599], ["O", 0.3769, 0.0092, 0.9535], ["Al", 0.904, 0.3141, 0.5745], ["O", 0.2482, 0.0229, 0.1728], ["O", 0.69, 0.0179, 0.2648], ["O", 0.6302, 0.4561, 0.1921], ["O", 0.1064, 0.0966, 0.9866], ["Lu", 0.4954, 0.1881, 0.9327], ["Al", 0.5897, 0.6562, 0.464], ["O", 0.5027, 0.6739, 0.3093], ["O", 0.2751, 0.1331, 0.5023], ["O", 0.4012, 0.35, 0.2466], ["Lu", 0.3063, 0.2667, 0.6992], ["O", 0.6043, 0.2745, 0.3557], ["Lu", 0.2881, 0.6767, 0.938], ["Al", 0.0091, 0.3954, 0.8217], ["O", 0.9618, 0.2618, 0.7228], ["O", 0.5999, 0.4962, 0.7252], ["O", 0.7344, 0.022, 0.5073], ["O", 0.6385, 0.9893, 0.9751], ["O", 0.1569, 0.7207, 0.787], ["Al", 0.9361, 0.8466, 0.1638], ["O", 0.8662, 0.8053, 0.0305], ["Al", 0.3372, 0.8878, 0.2025], ["Al", 0.6629, 0.1201, 0.3855], ["O", 0.884, 0.1519, 0.9407], ["Al", 0.0907, 0.0231, 0.214], ["O", 0.1687, 0.4128, 0.2078], ["Al", 0.2584, 0.0999, 0.032], ["O", 0.4144, 0.342, 0.8363], ["O", 0.727, 0.6353, 0.3662], ["O", 0.3463, 0.5108, 0.0462], ["O", 0.8227, 0.183, 0.3589], ["Lu", 0.9985, 0.4849, 0.1286], ["O", 0.6746, 0.6943, 0.6038], ["O", 0.8012, 0.087, 0.7419], ["Lu", 0.7241, 0.3936, 0.0066], ["O", 0.0932, 0.8496, 0.1886], ["O", 0.8511, 0.8175, 0.2918], ["O", 0.0732, 0.0176, 0.3739], ["O", 0.0357, 0.356, 0.9777], ["Lu", 0.6251, 0.1216, 0.6504], ["O", 0.455, 0.7832, 0.9079], ["O", 0.1101, 0.6416, 0.0408], ["Al", 0.5523, 0.3226, 0.2137], ["O", 0.1594, 0.389, 0.7576], ["O", 0.8571, 0.2812, 0.1324], ["Al", 0.7082, 0.858, 0.5617], ["O", 0.0178, 0.2481, 0.4736], ["O", 0.3079, 0.7519, 0.1244], ["O", 0.5909, 0.4903, 0.4792], ["Lu", 0.0492, 0.8235, 0.6348], ["O", 0.3233, 0.2394, 0.0434], ["Lu", 0.4022, 0.2718, 0.4336], ["Lu", 0.4987, 0.7347, 0.7159], ["O", 0.0655, 0.012, 0.609]]}, "run_times": ["r²SCAN and HSE06 on the channel's crystal in our DFT code (8 atoms): 40 s on 16 vCPUs (AMD EPYC).", "melt, quench and vibrations of the glass with PET-MAD, 6 runs (110 atoms): 2,992 to 3,443 s each on 4 vCPUs (AMD EPYC).", "r²SCAN relaxation of the glass in our DFT code, 6 runs (110 atoms): 153 to 963 s each on 16 vCPUs (AMD EPYC, Intel Xeon).", "levels of the glass in our DFT code, once with HSE06 and twice with dielectric-dependent PBE0, 6 runs (110 atoms): 305 to 1,086 s each on 16 vCPUs (AMD EPYC, Intel Xeon).", "melt and quench of the insulator on the channel with PET-MAD, 10 runs (234 atoms): 744 to 1,373 s each on 16 vCPUs (AMD EPYC, Intel Xeon).", "r²SCAN relaxation of the stack in our DFT code, 10 runs (234 atoms): 183 to 507 s each on 16 vCPUs (AMD EPYC, Intel Xeon)."]}